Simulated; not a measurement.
{"formula": "Si2Se3S", "space_group": "Cm", "property": "dielectric response", "method": {"name": "r²SCAN perturbation theory for the field, and r²SCAN+rVV10 finite displacements for the vibrations, at 0 K", "program": "dft", "known_error": "In our tests against measurements, in r²SCAN, electronic permittivities of main-group and closed-shell compounds were typically 4% too high (65 crystals), and static ones under 20 were 4% off (85, mostly measured at room temperature)."}, "notes": ["The indices and the reflectance, at normal incidence, hold well below the gap and above the vibrations, and the polarisability is by Clausius and Mossotti's relation. A single permittivity is a mean over directions, and the single index and the reflectance follow from the mean electronic permittivity. The principal indices are listed lowest first, and the birefringence is their spread.", "Tensors have x along a and y in the plane of a and b, and a Born tensor is that of the atom at its site's listed position, with a row for each direction of the field. An element's sites are numbered in the structure's order.", "The listed frequencies are harmonic, at Γ and transverse, with each degenerate set given once. Stability away from Γ wasn't calculated.", "The static permittivity is for a cell that keeps its shape, so it leaves out any part from a piezoelectric strain.", "The remaining notes are on the crystal's structure and ground state.", "The gap in r²SCAN+rVV10 is typically 20 to 30% too narrow, by our tests."], "caution": "Some of these results are doubtful; see the notes after them.", "structure": {"cell": {"a": 11.293, "b": 5.759, "c": 5.856, "beta": 121.02}, "sites": [["Si", "4b", 0, 0.2467, 0], ["Se", "2a", 0.1249, 0, 0.3472], ["Se", "2a", 0.3727, 0, 0.0863], ["Se", "2a", 0.6225, 0, 0.9012], ["S", "2a", 0.8865, 0, 0.6876]], "relaxed_in": "r²SCAN+rVV10", "starting_structure": "a calculated one from the Open Quantum Materials Database"}, "values": {"static_permittivity": 5.76, "electronic_permittivity": 4.55, "ionic_permittivity": 1.21, "refractive_index": 2.13, "principal_refractive_indices": [1.944, 2.046, 2.383], "birefringence": 0.438, "reflectance_below_the_gap": 0.131, "electronic_polarisability_Å3_per_formula_unit": 21.1, "static_permittivity_tensor": [[4.49, 0, 0.04], [0, 8.75, 0], [0.04, 0, 4.02]], "electronic_permittivity_tensor": [[4.18, 0, 0.05], [0, 5.68, 0], [0.05, 0, 3.79]], "born_charges_e": [{"site": "Si", "mean": 2.35, "tensor": [[1.46, -0.04, -0.03], [-0.02, 4.27, -0.11], [0, -0.14, 1.31]]}, {"site": "Se1", "mean": -1.1, "tensor": [[-0.4, 0, -0.16], [0, -2.07, 0], [-0.09, 0, -0.82]]}, {"site": "Se2", "mean": -1.1, "tensor": [[-0.98, 0, 0.19], [0, -1.97, 0], [0.06, 0, -0.36]]}, {"site": "Se3", "mean": -1.11, "tensor": [[-1.02, 0, 0.27], [0, -2.01, 0], [0.17, 0, -0.31]]}, {"site": "S", "mean": -1.38, "tensor": [[-0.53, 0, -0.24], [0, -2.49, 0], [-0.14, 0, -1.12]]}], "infrared_active_frequencies_cm-1": [55, 93, 120, 120, 136, 148, 220, 243, 297, 347, 366, 432, 463, 498, 561], "permittivity_that_each_adds": [0.0, 0.0, 0.01, 0.0, 0.0, 0.01, 0.0, 0.01, 0.0, 0.01, 0.46, 0.55, 0.09, 0.05, 0.02], "other_optical_frequencies_cm-1": [], "highest_polar_longitudinal_frequency_cm-1": 566}, "ground_state": {"method": "r²SCAN+rVV10", "program": "dft", "energy_above_hull_meV_per_atom": 17, "magnetic_order": "none"}, "notes_on_the_results": {"notes": ["Of the 1.21 that the ions add to the mean permittivity, 0.55 comes from the vibration at 432 cm⁻¹ (kinetic energy 60% Si and 39% S) and 0.46 from that at 366 cm⁻¹ (80% Si and 16% Se). The polar vibrations' mean frequency, weighted by what each adds and taken over inverse squares, is 406 cm⁻¹. That leaves out those under 366 cm⁻¹, which together add only 0.04.", "The lowest optical vibration's kinetic energy is 89% Se and 11% S, and the highest one's 67% Si and 31% S.", "The stiffness against its softest strain is too small, or too uncertain, to tell whether the structure is mechanically stable."]}, "run_times": {"this_property": ["r²SCAN+rVV10 finite-difference Γ-point phonons with their ground state (6 atoms, 120 k-points): 58 s on 16 vCPUs (AMD EPYC).", "r²SCAN DFPT permittivity and Born charges with their ground state (6 atoms, 120 k-points, further k-points of its own for the field's response): 11 s on 16 vCPUs (AMD EPYC).", "Together these used 18 vCPU-minutes."]}}